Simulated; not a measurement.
{"formula": "Na6Mn2V4O15", "space_group": "P2/c", "property": "magnetic ground state among collinear orders", "method": {"name": "r²SCAN+U (U = 1.7 eV on Mn and 1 eV on V)", "program": "dft", "known_error": "On oxides and halides with a U in our tests, it told rightly whether a magnet has a net moment or is an antiferromagnet in 158 of 184, missed measured ordered moments by 0.3 μB on average, and gave an order to 10 of 11 that really have none. Its competing phases and elements may have used any of our builds. Put on one zero, their energies agreed within 0.13 meV per atom in nine of ten, but about one magnetic run in fifty ended in another state."}, "notes": ["The moments are spins alone, and a site's is that within a sphere whose radius is about 0.4 of its atom's shortest bond.", "A label such as V1 counts that element's sites, in the structure's order.", "In our tests on oxides of divalent Mn or Ni, the gap in r²SCAN with a U was mostly too narrow, by up to 1.8 eV."], "caution": "Some of these results are doubtful; see the notes after them.", "values": {"magnetic_order": "ferromagnetic", "kind_of_order_is_decided_in_this_method": false, "net_moment_μB_per_formula_unit": 10.0, "magnetisation_T": 0.34, "site_moments_μB": {"Mn": 4.17, "V1": 0.06, "V2": 0.1}, "list_of_orders": [{"order": "parallel spins", "energy_meV_per_magnetic_atom": 0}, {"order": "spins opposed in none of the Mn–Mn pairs at 5.48 Å, none at 5.54 Å and all at 6.56 Å", "energy_meV_per_magnetic_atom": 0.0}, {"order": "spins opposed in all of the Mn–Mn pairs at 5.48 Å, half at 5.54 Å and all at 6.56 Å", "energy_meV_per_magnetic_atom": 0.2}, {"order": "spins opposed in half of the Mn–Mn pairs at 5.48 Å, half at 5.54 Å and half at 6.56 Å", "energy_meV_per_magnetic_atom": 0.2}]}, "structure": {"cell": {"a": 7.326, "b": 5.507, "c": 17.191, "beta": 90.18}, "sites": [["Na", "2e", 0, 0.2628, 0.25], ["Na", "2f", 0.5, 0.3222, 0.25], ["Na", "4g", 0.0393, 0.2277, 0.5946], ["Na", "4g", 0.5058, 0.2316, 0.9209], ["Mn", "4g", 0.2461, 0.2447, 0.4096], ["V", "4g", 0.239, 0.2295, 0.7705], ["V", "4g", 0.241, 0.2707, 0.0533], ["O", "2e", 0, 0.7507, 0.25], ["O", "4g", 0.0594, 0.2305, 0.1162], ["O", "4g", 0.2123, 0.0763, 0.9764], ["O", "4g", 0.2419, 0.5623, 1.0163], ["O", "4g", 0.2699, 0.5709, 0.3444], ["O", "4g", 0.2768, -0.0625, 0.7977], ["O", "4g", 0.3434, 0.3169, 0.6899], ["O", "4g", 0.4516, 0.2067, 0.0905]], "relaxed_in": "r²SCAN+U (U = 1.7 eV on Mn and 1 eV on V)", "starting_structure": "a calculated one from the Materials Project"}, "ground_state": {"method": "r²SCAN+U", "program": "dft", "energy_above_hull_meV_per_atom": 7}, "notes_on_the_results": {"notes": ["By their coarse meshes of k-points, the list's energies can be several meV off.", "The lowest orders that were compared lie within 1 meV per magnetic atom of each other, so in this method the crystal would order only below about 10 K, if at all, unless other pairs of spins couple more strongly.", "The crystal's relaxation moved far from the starting structure.", "The magnetic order is undecided, since the lowest states are too close to rank with confidence. One of them has opposed spins and no net moment, and the values are for another.", "This is the lowest state found from 18 collinear starts. The list's distances and energies, per Mn, are from rougher runs with fewer k-points, on the structure relaxed from parallel spins. With the full k-points, and relaxed only where that promised a gain, the best other state lies within 0.1 meV per Mn of it. In the rougher runs, an opposed order at +1.3 meV per Mn has a gap in r²SCAN+U that is 0.15 eV wider than parallel spins'. The list leaves out further states, from +0.2 up."]}}